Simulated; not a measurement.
{"formula": "Na2TlCrF8", "space_group": "Cmmm", "property": "Bader charges", "method": {"name": "r²SCAN+U (U = 1 eV on Cr), with Bader's analysis of the density", "program": "our DFT code", "known_error": "In our tests on over 100 crystals, our DFT code's and VASP's mean charges of an element differed by 0.01 e in the median, and by about 0.3 e at most, in perchlorates, where our DFT code's match a calculation with all the electrons."}, "notes": ["Sites are numbered by element in the order of the structure's list, and are given only where an element's atoms differ by 0.05 e or more.", "A Bader charge is not an oxidation state: in a salt it's usually smaller, and in an alloy it also counts how the atoms share the space.", "Our own script averages the atoms' charges, and gives any maximum of the density on a bond between two like atoms of a non-metal or metalloid to those atoms.", "The values leave out spin–orbit coupling.", "The remaining notes are on the crystal's structure and ground state.", "In our tests on five chlorides and bromides, the gap in r²SCAN with a U was up to 1.5 eV too narrow. We have tested no fluoride, whose gap may be several eV too narrow.", "r²SCAN+U can choose the wrong magnetic order, or give one to a crystal that really has none."], "caution": "The crystal's structure or ground state is in some doubt; see the notes after the results.", "values": {"mean_charges_e": {"Na": 0.91, "Tl": 1.93, "Cr": 2.07, "F": -0.73}, "charges_of_unlike_sites_e": {"F1": -0.7, "F2": -0.77, "F3": -0.72}, "mean_basin_volumes_Å3": {"Na": 7.9, "Tl": 16.1, "Cr": 7.6, "F": 15.7}}, "structure": {"cell": {"a": 6.944, "b": 7.16, "c": 6.649}, "sites": [["Na", "4k", 0, 0, 0.2678], ["Tl", "2b", 0.5, 0, 0], ["Cr", "2c", 0.5, 0, 0.5], ["F", "4g", 0.202, 0, 0], ["F", "4h", 0.2297, 0, 0.5], ["F", "8n", 0, 0.3203, 0.2801]], "relaxed_in": "r²SCAN+U (U = 1 eV on Cr)", "starting_structure": "a calculated one from the Alexandria database"}, "ground_state": {"method": "r²SCAN+U", "program": "our DFT code", "energy_above_hull_meV_per_atom": 24, "magnetic_order": "antiferromagnetic", "kind_of_order_is_decided_in_this_method": false}, "notes_on_the_results": {"notes": ["The remaining notes are on the crystal's structure and ground state.", "The magnetic order is undecided, since the lowest states are too close to rank with confidence.", "The gap depends on the order: in r²SCAN+U and on the same k-points, another state, with a net moment of 3.0 μB per formula unit, has a gap that is 0.08 eV narrower."]}, "run_times": {"this_property": ["Our DFT code, r²SCAN+U single point with Bader charges (24 atoms, 128 k-points, spin-polarised): 40 s on 16 vCPUs (Intel Xeon)."]}}